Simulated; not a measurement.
{"formula": "C18H26N2O10P2", "space_group": "P-1", "property": "electric field gradients and quadrupole couplings", "method": {"name": "r²SCAN+rVV10", "program": "dft", "known_error": "In our tests on 74 crystals, 83 quadrupole couplings of various elements lay typically 10% from the measured ones, and within 25% four times in five, though small ones can be far off."}, "notes": ["The gradients are for atoms at rest. Vzz is the tensor's principal value of largest size. A coupling is the size of eQVzz/h, for the isotope's tabulated quadrupole moment Q (Stone, IAEA, INDC(NDS)-0833, 2021). A site's number counts its element's sites in the structure's order.", "Our tests had no ²H, and no ¹⁴N in a molecule. Where water or a CH₃, NH₃ or NH₄ group turns, a measured coupling is an average, and can be far smaller.", "The remaining notes are on the crystal's structure and ground state.", "In a crystal of molecules, the gap in r²SCAN+rVV10 was typically 35 to 45% narrower than by G₀W₀ in our tests."], "caution": "Some of these results are doubtful; see the notes after them.", "values": {"sites": {"C1": {"Vzz_1e21_V_per_m2": -3.41, "asymmetry": 0.82}, "C2": {"Vzz_1e21_V_per_m2": 3.03, "asymmetry": 0.16}, "C3": {"Vzz_1e21_V_per_m2": -1.24, "asymmetry": 0.78}, "C4": {"Vzz_1e21_V_per_m2": 4.45, "asymmetry": 0.08}, "C5": {"Vzz_1e21_V_per_m2": 3.12, "asymmetry": 0.23}, "C6": {"Vzz_1e21_V_per_m2": -3.76, "asymmetry": 0.8}, "C7": {"Vzz_1e21_V_per_m2": 0.74, "asymmetry": 0.69}, "C8": {"Vzz_1e21_V_per_m2": 3.85, "asymmetry": 0.81}, "C9": {"Vzz_1e21_V_per_m2": 0.76, "asymmetry": 0.61}, "H1": {"Vzz_1e21_V_per_m2": 2.85, "asymmetry": 0.05, "isotope": "2H", "quadrupole_coupling_size_MHz": 0.197, "highest_NQR_line_MHz": 0.15}, "H2": {"Vzz_1e21_V_per_m2": 2.37, "asymmetry": 0.12, "isotope": "2H", "quadrupole_coupling_size_MHz": 0.164, "highest_NQR_line_MHz": 0.128}, "H3": {"Vzz_1e21_V_per_m2": 2.77, "asymmetry": 0.06, "isotope": "2H", "quadrupole_coupling_size_MHz": 0.192, "highest_NQR_line_MHz": 0.147}, "H4": {"Vzz_1e21_V_per_m2": 2.23, "asymmetry": 0.13, "isotope": "2H", "quadrupole_coupling_size_MHz": 0.154, "highest_NQR_line_MHz": 0.121}, "H5": {"Vzz_1e21_V_per_m2": 2.59, "asymmetry": 0.03, "isotope": "2H", "quadrupole_coupling_size_MHz": 0.179, "highest_NQR_line_MHz": 0.136}, "H6": {"Vzz_1e21_V_per_m2": 2.68, "asymmetry": 0.05, "isotope": "2H", "quadrupole_coupling_size_MHz": 0.185, "highest_NQR_line_MHz": 0.141}, "H7": {"Vzz_1e21_V_per_m2": 2.71, "asymmetry": 0.06, "isotope": "2H", "quadrupole_coupling_size_MHz": 0.187, "highest_NQR_line_MHz": 0.144}, "H8": {"Vzz_1e21_V_per_m2": 2.71, "asymmetry": 0.05, "isotope": "2H", "quadrupole_coupling_size_MHz": 0.187, "highest_NQR_line_MHz": 0.143}, "H9": {"Vzz_1e21_V_per_m2": 2.81, "asymmetry": 0.05, "isotope": "2H", "quadrupole_coupling_size_MHz": 0.195, "highest_NQR_line_MHz": 0.148}, "H10": {"Vzz_1e21_V_per_m2": 2.52, "asymmetry": 0.07, "isotope": "2H", "quadrupole_coupling_size_MHz": 0.174, "highest_NQR_line_MHz": 0.134}, "H11": {"Vzz_1e21_V_per_m2": 2.0, "asymmetry": 0.13, "isotope": "2H", "quadrupole_coupling_size_MHz": 0.138, "highest_NQR_line_MHz": 0.108}, "H12": {"Vzz_1e21_V_per_m2": 2.75, "asymmetry": 0.03, "isotope": "2H", "quadrupole_coupling_size_MHz": 0.19, "highest_NQR_line_MHz": 0.144}, "H13": {"Vzz_1e21_V_per_m2": 2.68, "asymmetry": 0.03, "isotope": "2H", "quadrupole_coupling_size_MHz": 0.185, "highest_NQR_line_MHz": 0.141}, "P": {"Vzz_1e21_V_per_m2": 4.35, "asymmetry": 0.39}, "O1": {"Vzz_1e21_V_per_m2": 7.47, "asymmetry": 0.49, "isotope": "17O", "quadrupole_coupling_size_MHz": 4.62, "highest_NQR_line_MHz": 1.33}, "O2": {"Vzz_1e21_V_per_m2": 11.0, "asymmetry": 0.75, "isotope": "17O", "quadrupole_coupling_size_MHz": 6.81, "highest_NQR_line_MHz": 1.88}, "O3": {"Vzz_1e21_V_per_m2": 12.5, "asymmetry": 0.15, "isotope": "17O", "quadrupole_coupling_size_MHz": 7.75, "highest_NQR_line_MHz": 2.31}, "O4": {"Vzz_1e21_V_per_m2": 7.95, "asymmetry": 0.12, "isotope": "17O", "quadrupole_coupling_size_MHz": 4.92, "highest_NQR_line_MHz": 1.47}, "O5": {"Vzz_1e21_V_per_m2": -14.7, "asymmetry": 0.04, "isotope": "17O", "quadrupole_coupling_size_MHz": 9.07, "highest_NQR_line_MHz": 2.72}, "N": {"Vzz_1e21_V_per_m2": 2.04, "asymmetry": 0.45, "Vzz_axis": "at 87° to the line to its nearest atom, an H", "isotope": "14N", "quadrupole_coupling_size_MHz": 1.01, "highest_NQR_line_MHz": 0.869}}}, "structure": {"cell": {"a": 7.482, "b": 8.622, "c": 8.642, "alpha": 72.52, "beta": 74.46, "gamma": 88.53}, "sites": [["C", "2i", -0.0115, 0.4756, 0.2655], ["C", "2i", 0.0077, 0.3107, 0.3041], ["C", "2i", 0.0974, 0.9736, 0.5067], ["C", "2i", 0.1087, 0.7933, 0.5474], ["C", "2i", 0.2368, 0.7239, 0.4412], ["C", "2i", 0.2508, 0.5574, 0.4852], ["C", "2i", 0.3021, 0.7849, 0.9112], ["C", "2i", 0.39, 0.6512, 0.842], ["C", "2i", 0.4005, 0.9522, 0.8202], ["H", "2i", 0.0708, 0.5618, 0.1513], ["H", "2i", 0.0732, 0.9672, 0.125], ["H", "2i", 0.1109, 0.2639, 0.2176], ["H", "2i", 0.1463, 0.3362, 0.672], ["H", "2i", 0.1276, 0.0124, 0.6072], ["H", "2i", 0.1564, 0.7843, 0.9084], ["H", "2i", 0.202, 0.0344, 0.3896], ["H", "2i", 0.3003, 0.7499, 0.0442], ["H", "2i", 0.3292, 0.7977, 0.3241], ["H", "2i", 0.3485, 0.4964, 0.4085], ["H", "2i", 0.3579, 0.4127, 0.8924], ["H", "2i", 0.4239, 0.9822, 0.6836], ["H", "2i", 0.4636, 0.0468, 0.1559], ["P", "2i", 0.2713, 0.1119, 0.8863], ["O", "2i", 0.1098, 0.1458, 0.806], ["O", "2i", 0.1891, 0.0424, 0.0853], ["O", "2i", 0.3093, 0.5069, 0.9384], ["O", "2i", 0.4021, 0.2567, 0.8468], ["O", "2i", 0.4836, 0.3264, 0.2865], ["N", "2i", 0.1382, 0.4627, 0.63]], "relaxed_in": "r²SCAN+rVV10", "starting_structure": "a measured one from the Crystallography Open Database"}, "ground_state": {"method": "r²SCAN+rVV10", "program": "dft", "energy_above_hull_meV_per_atom": 146, "magnetic_order": "none"}, "notes_on_the_results": {"notes": ["By Löwdin's projections, N's p orbital along the axis of Vzz holds 1.19 electrons, and the two across it 1.36 each on average. These counts move charge from anions to cations, so they compare only between sites with like neighbours, and to about 0.03 electron. In our tests an imbalance of under 0.2 electron followed the gradient poorly.", "Where the asymmetry is near 1, Vzz's sign and axis say little."]}, "run_times": {"this_property": ["r²SCAN+rVV10 single point with electric field gradients (58 atoms, 96 k-points): 27 s on 16 vCPUs (AMD EPYC).", "r²SCAN+rVV10 single point (58 atoms, 96 k-points): 37 s on 16 vCPUs (AMD EPYC).", "Together these used 17 vCPU-minutes."]}}